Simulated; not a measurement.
{"formula": "ScI3", "space_group": "R-3", "property": "point defect", "of": {"defect": "interstitial Li"}, "method": {"name": "HSE06 supercell at one k-point, with the atoms held where r²SCAN+rVV10 left them after a search in PBEsol, and corrected for its size", "program": "VASP 6.6.1, with our DFT code for the band gap and the permittivities, and pydefect 0.10.1 for the correction"}, "notes": ["Charges from +1 to −1 were calculated, in a supercell of 48 atoms whose images lie 12.9 Å apart. There, at one mean-value k-point, away from Γ, VASP relaxed eight defect structures with PBEsol, and then, with r²SCAN+rVV10, the best at each charge that the defect held. A relaxation stops, often at its first step in the second functional, once it is predicted to gain under 4 meV more in the first or 8 meV in the second, and that gain is counted. One that runs out of steps may have up to 50 meV left. The size correction (after Kumagai and Oba) uses a static permittivity of 5.0 to 10.1 by axis.", "Only its likeliest places were calculated, so a lower one may have been missed. Only the nearest neighbours are listed, so longer bonds may be left out.", "The remaining notes are on the crystal's structure and ground state.", "The gap of a halide in r²SCAN+rVV10 is typically 25 to 35% too narrow, by our tests.", "With spin–orbit coupling a gap in r²SCAN+rVV10 is usually too narrow, so it needn't be nearer the real one than the gap without."], "caution": "Some of these results are doubtful; see the notes after them.", "values": {"host_band_gap_eV": 3.04, "stable_charges": [1, 0], "further_charges_may_be_stable": true, "transition_levels": [{"charges": "+1/0", "above_valence_band_eV": null, "below_conduction_band_eV": null}]}, "structure": {"cell": {"a": 7.173, "c": 20.402}, "sites": [["Sc", "6c", 0, 0, 0.1664], ["I", "18f", 0.0007, 0.3459, 0.4182]], "relaxed_in": "r²SCAN+rVV10", "starting_structure": "a calculated one from the Materials Cloud three-dimensional crystals database, as copied in the data set Massive Atomic Diversity"}, "ground_state": {"method": "r²SCAN+rVV10", "program": "our DFT code", "energy_above_hull_meV_per_atom": 0, "magnetic_order": "none"}, "notes_on_the_results": {"notes": ["VASP then ran HSE06 on two of the defect's structures and on the perfect cell, with the atoms held. Those are the states that were stable in r²SCAN or might become so, and the hybrid hasn't tested any other charge. The valence-band top is the perfect cell's highest level, moved by r²SCAN's step from its k-point to the true top, and the gap of 3.0 eV is HSE06's by our DFT code. These values leave out spin–orbit coupling, which narrows the ground state's gap by 0.35 eV.", "A carrier is widely spread in the hybrid. In so small a cell its exchange with itself and the size correction then make its level too deep, so that isn't settled.", "As the Fermi level rises through the gap, the defect's charge goes from +1 to 0. (+1/0) isn't settled, and came out 2.60 eV above the valence-band top and 0.44 eV below the conduction-band bottom. No negative state was found to be stable in the gap (but no starting structure put a second electron into the first one's distortion).", "Counting from the valence-band top, the study from r²SCAN+rVV10's energies, in the same gap, has (+1/0) at 2.45 eV. That study's energy at a charge of 0 isn't plain r²SCAN's, whose self-interaction tends to spread a carrier. The trapped electron's energy is taken from its orbital, as calculated in the same structure without that carrier.", "At a charge of +1, it has 6 I at 2.96 Å. At a charge of 0, with one unpaired electron and 93% of the atoms' spin on two Sc, it has 6 I at 2.92 to 3.00 Å.", "At a charge of 0 a carrier has a wide orbital, which in so small a cell gains up to 0.07 eV too much by exchange with itself, so it may be bound that much less. With self-interaction taken out, the study in r²SCAN traps an electron 0.59 eV from the conduction-band bottom, at a charge of 0. Methods can differ by half an eV or more on such a carrier, even on one structure.", "HSE06 often makes so wide a gap too narrow, by a few tenths of an eV or, in the widest, by over 2 eV, so levels may lie further from one edge or both than is given, and one just inside the true gap may be missed."], "on_the_method": {"known_error": "This sort of defect wasn't checked systematically, but donors' levels deeper than 0.1 eV were 0.3 eV from measured ones on average, and anion vacancies' 0.5 eV."}}, "run_times": {"this_property": ["Our DFT code, r²SCAN single point, 2 runs (8 atoms): 8 s (50 k-points) and 11 s (162 k-points) on 4 vCPUs (AMD EPYC).", "Our DFT code, r²SCAN single point with band energies, 3 runs (8 atoms, 50 k-points): from 12 s (bands at 19 k-points) to 16 s (bands at 41 k-points) on 4 vCPUs (AMD EPYC), summing to 41 s.", "Our DFT code, HSE06 single point with band energies (8 atoms, 50 k-points, bands at 3 k-points): 2.4 min on 16 vCPUs (Intel Xeon).", "Our DFT code, r²SCAN single point with band energies (8 atoms, 4×4×4 k-mesh, bands at 4 k-points): 8 s on 4 vCPUs (Intel Xeon).", "Our DFT code, r²SCAN DFPT Γ-point phonons, permittivity and Born charges with their ground state (8 atoms, 4×4×4 k-mesh, further k-points of its own for the field's response): 45 s on 16 vCPUs (Intel Xeon).", "pydefect, finite-size charge corrections, 15 runs: 2 to 4 s each on 4 vCPUs (AMD EPYC), summing to 40 s.", "Its runs, timed or not, include those on the perfect crystal, and the semilocal search for the defect's structures."]}}